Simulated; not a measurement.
{"formula": "MnPa6Cl15", "space_group": "Fmm2", "property": "relaxed structure and formation energy", "method": {"name": "r²SCAN+U+rVV10 (U = 1.7 eV on Mn)", "program": "dft", "known_error": "On oxides and halides with a U in our tests, it missed measured formation enthalpies by 0.03 eV per atom and volumes by 2% on average."}, "notes": ["A learned potential took the relaxation's first steps, and DFT finished it. No distortion of lower symmetry was looked for, except any that an order of spins or orbitals brings, so the crystal may be unstable against one.", "The values with spin–orbit coupling rest on a further run, with no atom moved and the spins started along c. All the others leave it out. With Pa to Cm we haven't tested the coupling's effect on the formation energy against measurement, and it can differ much between functionals and between programs.", "The hull is built from a list of measured and predicted phases of these elements, in the same method. Most of those were relaxed by a learned potential and then loosely by DFT, which in a few left the potential's cell as it was.", "The energies of the metals with a U, and of O₂, F₂ and Cl₂, each have a shift that is fitted to measured formation enthalpies.", "A label such as Pa1 counts that element's sites, in the structure's order.", "The formation energy is relative to Mn's fitted energy, tetragonal Pa and Cl₂'s fitted energy.", "Our list of phases has no other structure of this formula, so none was compared.", "Few compounds of Pa have been made, so a missing competing phase is likelier than usual.", "A partly filled 5f shell has several states in r²SCAN, and a calculation can end in one that is up to 0.1 eV per atom above the lowest, with another gap and another ranking of the magnetic orders. An order of the 5f electrons can distort a crystal far more here than it really does: in our tests it strained a cubic one by 3.5%.", "The moments on protactinium are the spins alone, without the orbital moment, which opposes the spin and is usually as large or larger. The real moments on protactinium, and their order, may be quite different, or they may vanish.", "Protactinium has no stable isotope, so this crystal is radioactive.", "r²SCAN+U+rVV10 can choose the wrong magnetic order, or give one to a crystal that really has none."], "caution": "Some of these results are doubtful; see the notes after them.", "values": {"formation_energy_eV_per_atom": -1.771, "energy_above_hull_meV_per_atom": 146, "band_gap_eV": 0.27, "gap_is_direct": true, "least_direct_gap_eV": 0.27, "density_g_per_cm3": 5.1, "volume_Å3_per_atom": 29.2, "magnetic_order": "ferrimagnetic", "formation_energy_with_spin_orbit_eV_per_atom": -1.765, "band_gap_with_spin_orbit_eV": 0.23, "dimensions_of_bonding": 3, "is_polar": false, "nearest_neighbours_Å": {"Mn–Pa": 2.36, "Pa–Cl": 2.7}, "neighbours": {"Mn": "6 Pa (2 at 2.36, 2 at 2.80 and 2 at 2.83 Å, the nearest two 179° apart) [octahedron, uneven bonds]", "Pa1 and Pa2": "5 Cl at 2.70 to 2.78 Å and 1 Mn at 2.80 to 2.83 Å", "Pa3": "1 Mn at 2.36 Å and 5 Cl (3 at 2.77 and 2 at 2.78 Å)", "Cl1, Cl3, Cl4, Cl6 and Cl7": "2 Pa at 2.70 to 2.78 Å (84 to 93° apart)", "Cl2 and Cl5": "2 Pa at 2.77 to 2.78 Å (179 to 180° apart)"}, "shortest_distances_of_other_pairs_Å": {"Pa–Pa": 3.67}, "lowest_mixture_of_other_formulas": [{"formula": "PaCl3", "space_group": "P6_3/m", "share_of_atoms": 0.909, "formation_energy_eV_per_atom": -2.108, "structure_is_by_analogy": true}, {"formula": "Mn", "share_of_atoms": 0.045}, {"formula": "Pa", "share_of_atoms": 0.045}], "energy_above_that_mixture_meV_per_atom": 146}, "structure": {"cell": {"a": 10.257, "b": 15.837, "c": 15.821}, "sites": [["Mn", "4a", 0, 0, 0], ["Pa", "8c", 0, 0.1258, 0.1244], ["Pa", "8c", 0, 0.1256, 0.8731], ["Pa", "8d", 0.23, 0, 0.9982], ["Cl", "4a", 0, 0, 0.2447], ["Cl", "4a", 0, 0, 0.4973], ["Cl", "4a", 0, 0, 0.7526], ["Cl", "8c", 0, 0.2461, 0.9987], ["Cl", "8c", 0, 0.2495, 0.2491], ["Cl", "16e", 0.2366, 0.1228, 0.3754], ["Cl", "16e", 0.2369, 0.1232, 0.6215]], "relaxed_in": "r²SCAN+U+rVV10 (U = 1.7 eV on Mn)", "before_relaxation": {"source": "a calculated one from the Alexandria database", "space_group": "Im-3m", "cell": {"a": 11.012}, "sites": [["Mn", "2a", 0, 0, 0], ["Pa", "12e", 0.2399, 0, 0], ["Cl", "6b", 0, 0.5, 0.5], ["Cl", "24h", 0, 0.2479, 0.2479]]}}, "notes_on_the_results": {"notes": ["The crystal's structure is within 0.1 Å of space group I4/mmm.", "The crystal's relaxation began in space group Im-3m with 22 atoms in the primitive cell, and didn't keep that symmetry.", "Through its 5 Cl, each Pa shares corners with 5 Pa (Pa–Cl–Pa 84 to 180°). That count leaves out Mn.", "The lowest calculated mixture of competing phases rests on the fitted energy of Mn, with which that metal's compounds are usually off by 0.1 eV for each of its atoms, and seldom by over 0.3. Alloys and other metal-rich compounds of Mn are left out in r²SCAN+U+rVV10, and one of them might lower the mixture.", "Against the structure on which the magnetic orders were first compared, the lowest one's relaxation strains the crystal by up to 5.3% and shifts atoms by up to 0.15 Å.", "Occupations of the d shells' natural orbitals, out of 1 for each spin, with U = 1.7 eV on Mn: Mn, majority 0.83, 0.79, 0.66 × 2, 0.61 and minority 0.59, 0.55, 0.42 × 2, 0.33.", "The electrons with a U may settle in several states, and this is the lowest that a search found in this cell.", "The band gap is direct, at Γ. Both edges of the gap belong to the majority spin. r²SCAN puts the filled 5f levels of protactinium too high and the empty ones too low, so the real gap may be much wider than r²SCAN's, as it was by 1.5 to 2 eV in our tests of three dioxides.", "Spin–orbit coupling changes the gap by at most a third, and on average narrows the direct gaps by under a third of the least one, so the bands are taken not to be inverted by it."]}, "run_times": {"relaxation_and_ground_state": ["The learned potential PET-OMat, first guess at the structure, which DFT may not use (22 atoms): 11 s on 4 vCPUs (AMD EPYC).", "r²SCAN+U+rVV10 single point, 20 runs (22 atoms): from 97 s (3×3×3 k-mesh, light settings) to 13 min (16 k-points, spin-polarised) on 4 vCPUs (Intel Xeon), summing to 96 min.", "r²SCAN+U+rVV10 single point, 54 runs (spin-polarised): from 50 s (22 atoms, 3×3×3 k-mesh, light settings) to 9.2 min (44 atoms, 16 k-points, light settings) on 16 vCPUs (Intel Xeon), summing to 2.3 h.", "r²SCAN+U+rVV10 search for the lowest filling of the orbitals, 3 runs (22 atoms, spin-polarised, light settings): from 4.0 min to 15 min (both of those: 4 k-points) on 4 vCPUs (Intel Xeon), summing to 24 min.", "r²SCAN+U+rVV10 relaxation, 15 runs (spin-polarised): from 3.1 min (22 atoms, 4×4×4 k-mesh, 6 steps) to 60 min (22 atoms, 4×4×4 k-mesh, 18 steps) on 16 vCPUs, summing to 4.0 h.", "r²SCAN+U+rVV10 single point with band energies, 3 runs (22 atoms, spin-polarised): from 4.6 min (3×3×3 k-mesh, bands at 15 k-points) to 5.5 min (4×4×4 k-mesh, bands at 47 k-points) on 16 vCPUs (Intel Xeon), summing to 15 min.", "r²SCAN+U+rVV10+SOC single point with band energies (22 atoms, 3×3×3 k-mesh, bands at 15 k-points): 13 min on 16 vCPUs (Intel Xeon).", "r²SCAN+U+rVV10+SOC single point with band energies (22 atoms, 3×3×3 k-mesh, with a search for the band edges over many further k-points): 28 min on 32 vCPUs (Intel Xeon).", "Together these used 132 vCPU-hours."]}}